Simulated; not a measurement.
{"formula": "Ti2Fe5GaB2", "space_group": "P4/mbm", "property": "relaxed structure and formation energy", "method": {"name": "r²SCAN", "program": "dft", "known_error": "On magnetic metals in our tests, it missed measured formation enthalpies by 0.08 eV per atom and volumes by 2% on average. Its competing phases and elements may have used any of our builds. Put on one zero, their energies agreed within 0.13 meV per atom in nine of ten, but about one magnetic run in fifty ended in another state."}, "notes": ["A learned potential took the relaxation's first steps, and DFT finished it. No distortion of lower symmetry was looked for, except any that an order of spins or orbitals brings, so the crystal may be unstable against one.", "The hull is built from a list of measured and predicted phases of these elements, in the same method. Most of those were relaxed by a learned potential and then loosely by DFT, which in a few left the potential's cell as it was.", "In our tests the cohesive energies of 22 transition metals missed by 0.4 eV per atom on average, and a compound carries its elements' errors in proportion.", "The states at the Fermi level are averaged over about 0.1 eV.", "A label such as Fe1 counts that element's sites, in the structure's order.", "Our list of phases has no other structure of this formula, so none was compared.", "r²SCAN puts the magnetic metals Cr, Fe and Co too low in energy beside many of their compounds, so one that has been made can seem unstable, most of all where that element is among its competing phases. In our tests, the formation energies of CoSb, Co₂P, Zr₂Co, HfCo₂, FeGe, FeSi and Cr₃Si lay about 0.1 to 0.2 eV per atom above measured ones, but those of Pt's alloys with Cr or Fe (CrPt₃, FePt, FePt₃ and Fe₃Pt) lay about as far below.", "r²SCAN can give a metal moments that are too large, or that the real one lacks, and can choose the wrong order."], "caution": "Some of these results are doubtful; see the notes after them.", "values": {"formation_energy_eV_per_atom": -0.3, "energy_above_hull_meV_per_atom": 156, "cohesive_energy_eV_per_atom": 5.09, "band_gap_eV": 0.0, "states_at_fermi_level_per_eV_per_atom": 0.62, "unenhanced_sommerfeld_coefficient_mJ_per_K2_per_mol_of_atoms": 1.46, "density_g_per_cm3": 7.18, "volume_Å3_per_atom": 10.79, "magnetic_order": "ferrimagnetic", "kind_of_order_is_decided_in_this_method": false, "net_moment_μB_per_formula_unit": 5.16, "dimensions_of_bonding": 3, "is_polar": false, "nearest_neighbours_Å": {"Fe–B": 2.08, "Ti–B": 2.43, "Fe–Ga": 2.46}, "neighbours": {"Ti": "3 B (1 at 2.43 and 2 at 2.53 Å), 10 Fe (2 at 2.58, 4 at 2.67 and 4 at 2.71 Å), 2 Ti at 3.05 Å and 2 Ga at 3.11 Å", "Fe1": "4 B at 2.10 Å, 4 Fe at 2.44 Å and 4 Ti at 2.58 Å", "Fe2": "2 B at 2.08 Å (94° apart), 4 Fe (1 at 2.44, 1 at 2.53 and 2 at 2.73 Å), 2 Ga at 2.46 Å and 4 Ti (2 at 2.67 and 2 at 2.71 Å)", "Ga": "8 Fe at 2.46 Å, 2 Ga at 3.05 Å and 4 Ti at 3.11 Å", "B": "6 Fe (4 at 2.08 and 2 at 2.10 Å) and 3 Ti (1 at 2.43 and 2 at 2.53 Å)"}, "lowest_mixture_of_other_formulas": [{"formula": "TiB2", "space_group": "P6/mmm", "share_of_atoms": 0.3, "formation_energy_eV_per_atom": -1.115, "structure_is_from": "the Materials Project"}, {"formula": "Fe5Ga", "space_group": "C2/m", "share_of_atoms": 0.3, "formation_energy_eV_per_atom": -0.09, "structure_is_by_analogy": true}, {"formula": "Ti2Fe3Ga", "space_group": "P6_3/mmc", "share_of_atoms": 0.3, "formation_energy_eV_per_atom": -0.316, "structure_is_by_analogy": true}, {"formula": "Fe", "share_of_atoms": 0.1}], "energy_above_that_mixture_meV_per_atom": 156}, "structure": {"cell": {"a": 8.416, "c": 3.047}, "sites": [["Ti", "4g", 0.1746, 0.6746, 0], ["Fe", "2c", 0, 0.5, 0.5], ["Fe", "8j", 0.0689, 0.2185, 0.5], ["Ga", "2a", 0, 0, 0], ["B", "4g", 0.3785, 0.8785, 0]], "relaxed_in": "r²SCAN", "before_relaxation": {"source": "a calculated one from the Alexandria database", "space_group": "P4/mbm", "cell": {"a": 8.575, "c": 2.916}, "sites": [["Ti", "4g", 0.1746, 0.6746, 0], ["Fe", "2c", 0, 0.5, 0.5], ["Fe", "8j", 0.0694, 0.2186, 0.5], ["Ga", "2a", 0, 0, 0], ["B", "4g", 0.3773, 0.8773, 0]]}}, "notes_on_the_results": {"notes": ["The formation energy is relative to ω-Ti (lower in r²SCAN than its usual form), ferromagnetic bcc Fe, α-Ga and α-rhombohedral B.", "The magnetic order is undecided, since the lowest states are too close to rank with confidence."]}, "run_times": {"relaxation_and_ground_state": ["The learned potential PET-OMat, first guess at the structure, which DFT may not use (20 atoms): 14 s on 4 vCPUs (AMD EPYC).", "r²SCAN single point, 3 runs (20 atoms, spin-polarised): from 44 s to 67 s (both of those: 40 k-points) on 4 vCPUs (AMD EPYC), summing to 2.8 min.", "r²SCAN single point (20 atoms, 144 k-points, spin-polarised, light settings): 5.2 min on 16 vCPUs (AMD EPYC).", "r²SCAN relaxation, 11 runs (spin-polarised): from 16 s (20 atoms, 192 k-points, 5 steps) to 1.8 min (20 atoms, 192 k-points, 7 steps) on 16 vCPUs, summing to 8.8 min.", "r²SCAN single point, 7 runs (20 atoms, light settings): from 17 s (144 k-points) to 39 s (144 k-points, spin-polarised) on 4 vCPUs, summing to 3.4 min.", "r²SCAN single point, 81 runs (spin-polarised): from 7 s to 1.7 min (both of those: 20 atoms, 144 k-points, light settings) on 16 vCPUs, summing to 33 min.", "r²SCAN single point with band energies (20 atoms, 400 k-points, bands at 125 k-points, spin-polarised): 33 s on 16 vCPUs (AMD EPYC).", "Together these used 13 vCPU-hours."]}}